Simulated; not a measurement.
{"formula": "BaSrTiS4", "space_group": "P2_1/m", "property": "point defect", "of": {"defect": "S vacancy", "site": ["S", "2e", 0.9188, 0.25, 0.6399]}, "method": {"name": "r²SCAN+rVV10 supercell at one k-point, searched from several starting structures in PBEsol, corrected for its size, and set against HSE06's band edges", "program": "VASP 6.6.1, with our DFT code for the band edges and the permittivity, and pydefect 0.10.1 for the correction", "known_error": "Seven anion vacancies' levels were 0.6 eV from measured ones on average; formation energies were 0.5 eV off for Schottky and Frenkel pairs, nearly all in halides, and a like calculation of neutral oxygen vacancies was 0.8 eV off."}, "notes": ["The remaining notes are on the crystal's structure and ground state.", "The gap in r²SCAN+rVV10 is typically 20 to 30% too narrow, by our tests."], "caution": "Some of these results are doubtful; see the notes after them.", "values": {"host_band_gap_eV": 3.13, "stable_charges": [2, 1, 0], "further_charges_may_be_stable": true, "transition_levels": [{"charges": "+2/+1", "above_valence_band_eV": 2.29, "below_conduction_band_eV": 0.84}, {"charges": "+1/0", "above_valence_band_eV": 3.1, "below_conduction_band_eV": 0.03}], "formation_energy_with_fermi_level_at_valence_band_top_eV": {"+2": -1.99, "+1": 0.31, "0": 3.41}, "formation_energy_with_fermi_level_in_mid_gap_eV": 1.14, "growth_for_these_energies": {"favours_the_defect": "most", "chemical_potentials_from_elements_at_0_K_eV": {"S": -1.28}, "in_equilibrium_with": ["the phases into which the crystal would decompose, in its place", "solid BaTiS₃ from Alexandria", "solid Ti₂S₃ (structure by analogy)", "solid Ba₂TiS₄ from the Materials Project"]}, "opposite_growth": {"chemical_potentials_from_elements_at_0_K_eV": {"S": 0.0}, "in_equilibrium_with": ["the phases into which the crystal would decompose, in its place", "elemental S"], "adds_to_formation_energy_eV": 1.28}, "unpaired_electrons": {"+2": 0, "+1": 1, "0": 0}, "capture_of_a_carrier": {"charge_before": 1, "captures": "hole", "zero_phonon_line_eV": 2.3, "relaxation_energy_eV": 0.47, "mean_phonon_energy_meV": 38, "huang_rhys_factor": 12.5, "classical_barrier_to_nonradiative_capture_eV": 1.76, "emission_peak_if_radiative_eV": 1.82, "emission_width_at_300_K_eV": 0.4}}, "structure": {"cell": {"a": 6.799, "b": 6.709, "c": 8.652, "beta": 108.51}, "sites": [["Ba", "2e", 0.2219, 0.25, 0.4296], ["Sr", "2e", 0.2805, 0.25, 0.9515], ["Ti", "2e", 0.7203, 0.25, 0.8062], ["S", "2e", 0.902, 0.25, 0.0715], ["S", "2e", 0.9188, 0.25, 0.6399], ["S", "4f", 0.503, 0.0059, 0.2508]], "relaxed_in": "r²SCAN+rVV10", "starting_structure": "a calculated one from the Alexandria database"}, "ground_state": {"method": "r²SCAN+rVV10", "program": "our DFT code", "energy_above_hull_meV_per_atom": 20, "magnetic_order": "none"}, "notes_on_the_results": {"notes": ["Charges from +2 to 0 were calculated, in a supercell of 56 atoms whose images lie 11.3 Å apart. There, at one mean-value k-point, away from Γ, VASP relaxed eight defect structures with PBEsol, and then, with r²SCAN+rVV10, the best at each charge that the defect held. A relaxation stops, often at its first step in the second functional, once it is predicted to gain under 4 meV more in the first or 8 meV in the second, and that gain is counted. One that runs out of steps may have up to 50 meV left. The size correction (after Kumagai and Oba) uses a static permittivity taken as 9 to 74 by axis. In our DFT code's perturbation theory with r²SCAN a polar vibration is too near zero in frequency to fix the permittivity, and that vibration is taken as real and very soft. Of three sites it is on the one that is lowest at a charge of +2, by 0.60 and 0.63 eV in PBEsol. Its other charges were started only there, and on another site its levels may differ.", "Aligned by the mean electrostatic potential, HSE06's valence-band top lies 0.34 eV below r²SCAN+rVV10's, and its conduction-band bottom 0.30 eV above r²SCAN+rVV10's, whose gap is 2.49 eV with the supercell's settings. Unless it is said below, a deep level stays put while those edges move, so its depth changes by that edge's shift.", "At a charge of +2, one S atom nearby moves 3.5 Å, into the empty site (so that the vacancy is then on that atom's site), and then has 1 Ti at 2.23 Å, 1 Sr at 3.14 Å and 1 Ba at 3.22 Å. At a charge of +1, with one unpaired electron and 83% of the atoms' spin on two Ti, one S atom nearby moves 3.5 Å, into the empty site (so that the vacancy is then on that atom's site), and then has 1 Ti at 2.29 Å, 1 Sr at 3.14 Å and 2 Ba at 3.16 to 3.26 Å. At a charge of 0, its nearest Ti (at first 2.26 Å away) moves about 0.05 Å outwards.", "These energies put the crystal 20 meV per atom above its competing phases of other formulas, which is within the functional's error, so it is taken as level with them, which narrows the chemical potentials' range or fixes them.", "At a charge of +1 the defect can capture a hole from the valence-band top, which frees 2.30 eV. The atoms then move, by 2.2 amu^½ Å in mass-weighted distance, and give 0.47 eV to phonons, so the emission peaks at 1.82 eV. Of that relaxation, 0.26 eV is the correction for the cell's size, mostly for the ions' polarisation beyond it. The motion and its forces are only those within the cell. By the forces that set off that motion, the phonons' mean energy is 38 meV, and so the Huang–Rhys factor is 12. That makes the band 0.31 eV wide at half its height in the cold, and 0.40 eV at 300 K. The two states' parabolas cross 1.8 eV up, which is the classical barrier to capture without light. Any error in HSE06's gap passes into these energies. Stiff modes rule the phonons' mean energy, so the Huang–Rhys factor is a lower bound. In our tests in GaN, this method's emission peaks were 0.15 to 0.9 eV too low.", "No run was made at a negative charge, since the search stops where PBEsol shows no level of the defect's own for more electrons, so such a state isn't ruled out.", "With the Fermi level less than 0.99 eV above the valence-band top its energy is below zero, so it would form until it had pushed the Fermi level back.", "The level (+1/0) lies inside r²SCAN's own conduction band, and would leave the gap if it moved with that edge to HSE06's. At a charge of +2 and +1 the vacancy has moved from the site that is named to a neighbouring one, which may be of another kind. Only the nearest neighbours are listed, so longer bonds may be left out. HSE06 often makes so wide a gap too narrow, by a few tenths of an eV or, in the widest, by over 2 eV, so levels may lie further from one edge or both than is given, and one just inside the true gap may be missed. The edges' error also passes into the formation energies of charged states, and of those with a shallow or localised carrier."]}, "run_times": {"this_property": ["Our DFT code, r²SCAN single point, 2 runs (14 atoms): 10 s (24 k-points) and 26 s (96 k-points) on 4 vCPUs (AMD EPYC).", "Our DFT code, r²SCAN single point with band energies (14 atoms, 24 k-points, bands at 85 k-points): 18 s on 16 vCPUs (AMD EPYC).", "Our DFT code, r²SCAN single point with band energies, 2 runs (14 atoms, 24 k-points): 13 s (bands at 10 k-points) and 18 s (bands at 28 k-points) on 4 vCPUs (AMD EPYC).", "Our DFT code, HSE06 single point with band energies (14 atoms, 24 k-points, bands at 3 k-points): 99 s on 16 vCPUs (AMD EPYC).", "Our DFT code, r²SCAN single point with band energies (14 atoms, 72 k-points, bands at 4 k-points): 15 s on 4 vCPUs (AMD EPYC).", "Our DFT code, r²SCAN DFPT Γ-point phonons, permittivity and Born charges with their ground state (14 atoms, 48 k-points, further k-points of its own for the field's response): 55 s on 16 vCPUs (AMD EPYC).", "pydefect, finite-size charge corrections, 10 runs: 2 to 4 s each on 4 vCPUs, summing to 28 s.", "Its runs, timed or not, include those on the perfect crystal, and any on an element, but not those behind its hull of competing phases."]}}